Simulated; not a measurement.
{"molecule": "MoCpH(CO)2", "what": "How dicarbonyl(cyclopentadienyl)hydridomolybdenum ionises, takes up an electron and breaks into ions, in the gas", "formula": "C7H6MoO2", "ligands": {"Cp": "cyclopentadienyl", "CO": "carbonyl"}, "about": "Each species is calculated as one molecule in vacuum, in its lowest form found. Molecules are chosen to fill series, and some have never been made.", "series": ["The ions of MCpH(CO)2, in the gas", "The ions of MoCp(CO)2X, in the gas", "The ions of MoCpH(CO)ₙ, in the gas", "Ions by the loss of Cp from MCpH(CO)2, in the gas", "Ions by the loss of Cp from MoCp(CO)2X, in the gas", "Ions by the loss of Cp from MoCpH(CO)ₙ, in the gas", "Ions by the loss of H from MCpH(CO)2, in the gas", "Ions by the loss of X from MoCp(CO)2X, in the gas", "Ions by the loss of H from MoCpH(CO)ₙ, in the gas", "Ions by the loss of CO from MCpH(CO)2, in the gas", "Ions by the loss of CO from MoCp(CO)2X, in the gas", "Ions by the loss of CO from MoCpH(CO)ₙ, in the gas"], "method": {"program": "PySCF 2.15.1, with density fitting. Our own code converges most of its orbitals, by direct minimisation, moves the atoms, and does some of its sums in a faster order.", "structures": "Relaxed in ωB97X-D3(BJ) and def2-TZVP (def2-SVP on C and H past 12 atoms), with core potentials beyond Kr, and with diffuse s and p functions for an anion. Differences of its forces gave the harmonic vibrations. Hirshfeld's charges and spins rest on spherical, spin-restricted Hartree–Fock atoms in their ground configurations, with fractional fillings.", "search": "A neutral's shapes, conformers and spins were searched with the learned potential OrbMol-v2, and then with DFT. Each ion was relaxed in its likely spins, first in def2-SVP, from the neutral's structure, from forms that the potential proposed and, with up to 8 atoms, from stretched and bent ones. It's the lowest form that any start reached, even if its bonds changed. Other isomers weren't searched for, and may lie lower.", "energies": "Differences of single points on those structures, with all electrons and scalar relativity (X2C), in x2c-TZVPPall with diffuse s, p and d functions (on H, x2c-TZVPall with a diffuse s). Each electronic state is the lowest found in ωB97X-D3(BJ), and the other methods start from it. Open shells are unrestricted, and so is a singlet where that was found to lower it. The main method is ωB97M-V, whose VV10 term is added after convergence, and B2GP-PLYP is a double hybrid. Each species has the spin that is lowest in ωB97M-V, unless all three other functionals put another lower. PBE0, and r²SCAN more so, tend to spread a hole or an extra electron too widely, which makes such ions too stable. An anion counts only if it holds its electron, in ωB97M-V and at its own structure, since the energy of one that doesn't depends on the basis.", "shared_terms": "Every method's value includes the same spin–orbit shift, from two-component X2C with Boettger's screening, in a split-valence basis, with 30% exact and 70% non-collinear Slater exchange, whose spin part is scaled where a transition metal's spin would otherwise change. In tests that scaling itself lowered a state by up to 0.14 eV (2% of an ionisation energy), and which states had it isn't recorded. The shift can also miss much of a degenerate level's lowering, which matters most in small radicals of heavy metals. Adiabatic values and thresholds are for 0 K, with the same unscaled zero-point energies. Vertical ones have none. An affinity is positive where the anion lies below the neutral.", "neutrals_whose_search_was_refined_in_PBE0-D3(BJ)_in_dft": ["MoCpH(CO)2", "Cp", "MoCp(CO)2", "CO"]}, "checks_against_measurements": ["On 24 measured vertical ionisation energies of transition metals' compounds (d⁰ and d¹⁰ halides and oxides, metallocenes and two carbonyls), ωB97M-V is off by a mean of 0.22 eV (2.3%), which passes the limit of 5% that was set beforehand, as do its trends. It had no case like this one, so this counts as unchecked.", "On 23 measured adiabatic ionisation energies of transition metals' compounds (small oxides, carbonyls, Cp compounds and three monofluorides), ωB97M-V is off by a mean of 0.22 eV (2.9%), which passes the limit of 5% that was set beforehand, as do its trends. It had no case like this one, so this counts as unchecked.", "On 36 measured adiabatic electron affinities of transition metals' compounds (mostly oxides and carbonyls, with only two halides), ωB97M-V is off by a mean of 0.20 eV (9.8%), which passes the limit of 12% that was set beforehand, as do its trends. It had no case like this one, so this counts as unchecked.", "On 14 measured vertical detachment energies (two thirds of them of metal halides' closed-shell anions), ωB97M-V is off by a mean of 0.13 eV (2.7%), but that is too few to judge. It gave no value for 1 more. Its mean signed error is -2.0%, and its largest is 0.22 eV. Its differences between related molecules are 17% off, and 5 of the 5 that are clearly not zero have the right sign. The other methods' mean errors are PBE0-D3(BJ) 11.1% on 14, r²SCAN-D4 15.0% on 14, B2GP-PLYP-D3(BJ) 5.4% on 14, CCSD(T) 1.2% on 14.", "On 16 measured thresholds of dissociative ionisation (of halomethanes, three hydrides and three carbonyls), ωB97M-V is off by a mean of 0.25 eV (2.1%), which passes the limit of 3% that was set beforehand, as do its trends. It had no case like this one, so this counts as unchecked.", "Vertical affinities and the other thresholds have no check of their own."], "check_of_the_search": "120 of these molecules, of up to 25 atoms, were drawn at random and calculated again from other starts, with twice the search. Of 63 main-group ones, 59 kept their ionisation energies and adiabatic affinity within 0.05 eV (about 0.5% of an ionisation energy), and in 1 a value changed by over 0.2 eV or only one search found the ion. Of 57 with a transition metal, 54 kept their ionisation energies and adiabatic affinity within 0.05 eV (about 0.5% of an ionisation energy), and in none a value changed by over 0.2 eV or only one search found the ion.", "check_in_a_second_code": "Psi4 1.11 repeated ωB97M-V's single points for 56 small molecules drawn at random, from its own first guess and with no search for the electronic state. Of 99 adiabatic ionisation energies and affinities, 88 agree within 0.02 eV (about 0.2% of an ionisation energy, or 1% of an affinity), and 9 differ by over 0.1 eV. In 8 of those Psi4's total energies are the higher, as they would be if it stopped in a higher state. The median difference is 0.3 meV. ", "doubts": ["Some of these results are doubtful; see the notes after them."], "ionisation": {"vertical_ionisation_energy": {"eV": {"ωB97M-V": 7.39, "PBE0-D3(BJ)": 7.47, "r²SCAN-D4": 7.51, "B2GP-PLYP-D3(BJ)": 7.56}, "agreement": "They agree on its sign, and span 0.17 eV (2% of ωB97M-V's).", "of_which_eV": {"spin–orbit": 0.0}}, "adiabatic_ionisation_energy": {"eV": {"ωB97M-V": 7.05, "PBE0-D3(BJ)": 7.19, "r²SCAN-D4": 7.28, "B2GP-PLYP-D3(BJ)": 7.27}, "agreement": "They agree on its sign, and span 0.23 eV (3% of ωB97M-V's).", "of_which_eV": {"zero-point": 0.0, "spin–orbit": 0.0}}, "the_ion's_relaxation_from_the_neutral's_structure_in_ωB97M-V_eV": -0.35, "the_orbital_that_is_emptied_in_ωB97M-V": {"percent_on": {"Mo 4d": 75, "C 2p": 14, "O 2p": 9}, "rms_radius_Å": 1.7, "without_that_electron_it_is_a": "doublet"}}, "attachment": {"vertical_electron_affinity": {"eV": {"ωB97M-V": 1.26, "PBE0-D3(BJ)": 1.39, "r²SCAN-D4": 1.47, "B2GP-PLYP-D3(BJ)": 1.45}, "agreement": "They agree on its sign, and span 0.21 eV (17% of ωB97M-V's).", "of_which_eV": {"spin–orbit": 0.0}}, "adiabatic_electron_affinity": {"eV": {"ωB97M-V": 1.77, "PBE0-D3(BJ)": 1.82, "r²SCAN-D4": 1.94, "B2GP-PLYP-D3(BJ)": 1.93}, "agreement": "They agree on its sign, and span 0.17 eV (10% of ωB97M-V's).", "of_which_eV": {"zero-point": 0.1, "spin–orbit": 0.0}}, "anion's_vertical_detachment_energy": {"eV": {"ωB97M-V": 2.23, "PBE0-D3(BJ)": 2.29, "r²SCAN-D4": 2.34, "B2GP-PLYP-D3(BJ)": 2.52}, "agreement": "They agree on its sign, and span 0.29 eV (13% of ωB97M-V's).", "of_which_eV": {"spin–orbit": 0.0}}, "the_ion's_relaxation_from_the_neutral's_structure_in_ωB97M-V_eV": -0.41, "the_extra_electron's_orbital_in_the_relaxed_anion_in_ωB97M-V": {"percent_on": {"Mo 4d": 61, "C 2p": 19, "O 2p": 17}, "rms_radius_Å": 1.8, "without_that_electron_it_is_a": "triplet"}}, "breaking": {"a_threshold_is": "The least energy that an electron has to bring, for two parts at rest in their lowest forms. An ion can appear later than that, since no barrier or rate of breaking is calculated, and attachment happens only at the molecule's resonances, which aren't calculated either. A negative threshold means that the step gives out energy. To break a bond into neutrals or an ion pair, an electron usually has to excite the molecule first, which can take several eV more than the energy given. Only the breaks that are listed were calculated, and another, such as one within a ligand or the loss of H2 or HX, may need less.", "breaks": [{"parts": [{"species": "MoH(CO)2", "name": "dicarbonylhydridomolybdenum", "spins": {"MoH(CO)2": "doublet", "MoH(CO)2⁺": "triplet", "MoH(CO)2⁻": "triplet"}, "in_ωB97M-V_eV": {"adiabatic ionisation energy": 7.27, "adiabatic electron affinity": 1.52}}, {"species": "Cp", "name": "cyclopentadienyl radical", "spins": {"Cp": "doublet", "Cp⁺": "triplet", "Cp⁻": "singlet"}, "in_ωB97M-V_eV": {"adiabatic ionisation energy": 8.32, "adiabatic electron affinity": 1.78}}], "thresholds": [{"bond dissociation energy at 0 K": "MoCpH(CO)2 → MoH(CO)2 + Cp", "eV": {"ωB97M-V": 4.36, "PBE0-D3(BJ)": 4.24, "r²SCAN-D4": 4.09, "B2GP-PLYP-D3(BJ)": 4.55}, "agreement": "They agree on its sign, and span 0.46 eV (11% of ωB97M-V's).", "of_which_eV": {"zero-point": -0.24, "spin–orbit": 0.0}}, {"dissociative ionisation": "e⁻ + MoCpH(CO)2 → MoH(CO)2⁺ + Cp + 2 e⁻", "eV": {"ωB97M-V": 11.63, "PBE0-D3(BJ)": 11.75, "r²SCAN-D4": 11.74, "B2GP-PLYP-D3(BJ)": 12.19}, "agreement": "They agree on its sign, and span 0.56 eV (5% of ωB97M-V's).", "of_which_eV": {"zero-point": -0.24, "spin–orbit": 0.0}, "dissociation_energy_of_MoCpH(CO)2⁺_into_these_in_ωB97M-V_eV": 4.58}, {"dissociative ionisation": "e⁻ + MoCpH(CO)2 → MoH(CO)2 + Cp⁺ + 2 e⁻", "eV": {"ωB97M-V": 12.67, "PBE0-D3(BJ)": 12.48, "r²SCAN-D4": 12.29, "B2GP-PLYP-D3(BJ)": 12.74}, "agreement": "They agree on its sign, and span 0.45 eV (4% of ωB97M-V's).", "of_which_eV": {"zero-point": -0.16, "spin–orbit": 0.0}, "dissociation_energy_of_MoCpH(CO)2⁺_into_these_in_ωB97M-V_eV": 5.63}, {"dissociative attachment": "e⁻ + MoCpH(CO)2 → MoH(CO)2⁻ + Cp", "eV": {"ωB97M-V": 2.83, "PBE0-D3(BJ)": 2.62, "r²SCAN-D4": 2.47, "B2GP-PLYP-D3(BJ)": 2.89}, "agreement": "They agree on its sign, and span 0.42 eV (15% of ωB97M-V's).", "of_which_eV": {"zero-point": -0.3, "spin–orbit": 0.0}, "dissociation_energy_of_MoCpH(CO)2⁻_into_these_in_ωB97M-V_eV": 4.6}, {"dissociative attachment": "e⁻ + MoCpH(CO)2 → MoH(CO)2 + Cp⁻", "eV": {"ωB97M-V": 2.57, "PBE0-D3(BJ)": 2.51, "r²SCAN-D4": 2.4, "B2GP-PLYP-D3(BJ)": 2.72}, "agreement": "They agree on its sign, and span 0.32 eV (12% of ωB97M-V's).", "of_which_eV": {"zero-point": -0.24, "spin–orbit": 0.0}, "dissociation_energy_of_MoCpH(CO)2⁻_into_these_in_ωB97M-V_eV": 4.35}, {"ion pair": "e⁻ + MoCpH(CO)2 → MoH(CO)2⁺ + Cp⁻ + e⁻", "eV": {"ωB97M-V": 9.85, "PBE0-D3(BJ)": 10.02, "r²SCAN-D4": 10.05, "B2GP-PLYP-D3(BJ)": 10.35}, "agreement": "They agree on its sign, and span 0.50 eV (5% of ωB97M-V's).", "of_which_eV": {"zero-point": -0.23, "spin–orbit": 0.0}}]}, {"parts": [{"species": "MoCp(CO)2", "name": "dicarbonyl(cyclopentadienyl)molybdenum", "spins": {"MoCp(CO)2": "doublet", "MoCp(CO)2⁺": "triplet", "MoCp(CO)2⁻": "singlet"}, "in_ωB97M-V_eV": {"adiabatic ionisation energy": 6.78, "adiabatic electron affinity": 1.45}}, {"species": "H", "name": "hydrogen atom", "spins": {"H": "doublet", "H⁺": "singlet", "H⁻": "singlet"}, "in_ωB97M-V_eV": {"adiabatic ionisation energy": 13.45, "adiabatic electron affinity": 0.76}}], "thresholds": [{"bond dissociation energy at 0 K": "MoCpH(CO)2 → MoCp(CO)2 + H", "eV": {"ωB97M-V": 2.72, "PBE0-D3(BJ)": 2.62, "r²SCAN-D4": 2.67, "B2GP-PLYP-D3(BJ)": 2.66}, "agreement": "They agree on its sign, and span 0.10 eV (4% of ωB97M-V's).", "of_which_eV": {"zero-point": -0.22, "spin–orbit": 0.0}}, {"dissociative ionisation": "e⁻ + MoCpH(CO)2 → MoCp(CO)2⁺ + H + 2 e⁻", "eV": {"ωB97M-V": 9.5, "PBE0-D3(BJ)": 9.54, "r²SCAN-D4": 9.69, "B2GP-PLYP-D3(BJ)": 9.7}, "agreement": "They agree on its sign, and span 0.20 eV (2% of ωB97M-V's).", "of_which_eV": {"zero-point": -0.22, "spin–orbit": 0.0}, "dissociation_energy_of_MoCpH(CO)2⁺_into_these_in_ωB97M-V_eV": 2.46}, {"dissociative ionisation": "e⁻ + MoCpH(CO)2 → MoCp(CO)2 + H⁺ + 2 e⁻", "eV": {"ωB97M-V": 16.18, "PBE0-D3(BJ)": 16.26, "r²SCAN-D4": 16.28, "B2GP-PLYP-D3(BJ)": 16.24}, "agreement": "They agree on its sign, and span 0.10 eV (1% of ωB97M-V's).", "of_which_eV": {"zero-point": -0.22, "spin–orbit": 0.0}, "dissociation_energy_of_MoCpH(CO)2⁺_into_these_in_ωB97M-V_eV": 9.13}, {"dissociative attachment": "e⁻ + MoCpH(CO)2 → MoCp(CO)2⁻ + H", "eV": {"ωB97M-V": 1.27, "PBE0-D3(BJ)": 1.04, "r²SCAN-D4": 1.03, "B2GP-PLYP-D3(BJ)": 0.8}, "agreement": "They agree on its sign, and span 0.47 eV (37% of ωB97M-V's).", "of_which_eV": {"zero-point": -0.21, "spin–orbit": 0.0}, "dissociation_energy_of_MoCpH(CO)2⁻_into_these_in_ωB97M-V_eV": 3.04}, {"dissociative attachment": "e⁻ + MoCpH(CO)2 → MoCp(CO)2 + H⁻", "eV": {"ωB97M-V": 1.96, "PBE0-D3(BJ)": 2.04, "r²SCAN-D4": 1.99, "B2GP-PLYP-D3(BJ)": 2.15}, "agreement": "They agree on its sign, and span 0.19 eV (10% of ωB97M-V's).", "of_which_eV": {"zero-point": -0.22, "spin–orbit": 0.0}, "dissociation_energy_of_MoCpH(CO)2⁻_into_these_in_ωB97M-V_eV": 3.73}, {"ion pair": "e⁻ + MoCpH(CO)2 → MoCp(CO)2⁺ + H⁻ + e⁻", "eV": {"ωB97M-V": 8.74, "PBE0-D3(BJ)": 8.96, "r²SCAN-D4": 9.01, "B2GP-PLYP-D3(BJ)": 9.19}, "agreement": "They agree on its sign, and span 0.45 eV (5% of ωB97M-V's).", "of_which_eV": {"zero-point": -0.22, "spin–orbit": 0.0}}]}, {"parts": [{"species": "MoCpH(CO)", "name": "carbonyl(cyclopentadienyl)hydridomolybdenum", "spins": {"MoCpH(CO)": "singlet", "MoCpH(CO)⁺": "doublet", "MoCpH(CO)⁻": "doublet"}, "in_ωB97M-V_eV": {"adiabatic ionisation energy": 6.66, "adiabatic electron affinity": 1.27}}, {"species": "CO", "name": "carbon monoxide", "spins": {"CO": "singlet", "CO⁺": "doublet"}, "in_ωB97M-V_eV": {"adiabatic ionisation energy": 14.21}, "notes": ["No form of CO⁻ was found that holds its electron and lies less than 1 eV above CO, in ωB97X-D3(BJ) and without zero-point energy."]}], "thresholds": [{"bond dissociation energy at 0 K": "MoCpH(CO)2 → MoCpH(CO) + CO", "eV": {"ωB97M-V": 1.91, "PBE0-D3(BJ)": 2.25, "r²SCAN-D4": 2.36, "B2GP-PLYP-D3(BJ)": 2.18}, "agreement": "They agree on its sign, and span 0.45 eV (24% of ωB97M-V's).", "of_which_eV": {"zero-point": -0.1, "spin–orbit": 0.0}}, {"dissociative ionisation": "e⁻ + MoCpH(CO)2 → MoCpH(CO)⁺ + CO + 2 e⁻", "eV": {"ωB97M-V": 8.57, "PBE0-D3(BJ)": 8.93, "r²SCAN-D4": 9.09, "B2GP-PLYP-D3(BJ)": 8.98}, "agreement": "They agree on its sign, and span 0.52 eV (6% of ωB97M-V's).", "of_which_eV": {"zero-point": -0.08, "spin–orbit": 0.0}, "dissociation_energy_of_MoCpH(CO)2⁺_into_these_in_ωB97M-V_eV": 1.52}, {"dissociative ionisation": "e⁻ + MoCpH(CO)2 → MoCpH(CO) + CO⁺ + 2 e⁻", "eV": {"ωB97M-V": 16.12, "PBE0-D3(BJ)": 16.22, "r²SCAN-D4": 16.2, "B2GP-PLYP-D3(BJ)": 16.21}, "agreement": "They agree on its sign, and span 0.10 eV (1% of ωB97M-V's).", "of_which_eV": {"zero-point": -0.09, "spin–orbit": 0.0}, "dissociation_energy_of_MoCpH(CO)2⁺_into_these_in_ωB97M-V_eV": 9.08}, {"dissociative attachment": "e⁻ + MoCpH(CO)2 → MoCpH(CO)⁻ + CO", "eV": {"PBE0-D3(BJ)": 0.89, "r²SCAN-D4": 0.94, "B2GP-PLYP-D3(BJ)": 0.8}, "of_which_eV": {"zero-point": -0.18, "spin–orbit": 0.0}, "dissociation_energy_of_MoCpH(CO)2⁻_into_these_in_ωB97M-V_eV": 2.41}, {"ion pair": "e⁻ + MoCpH(CO)2 → MoCpH(CO)⁻ + CO⁺ + e⁻", "eV": {"ωB97M-V": 14.85, "PBE0-D3(BJ)": 14.87, "r²SCAN-D4": 14.78, "B2GP-PLYP-D3(BJ)": 14.83}, "agreement": "They agree on its sign, and span 0.09 eV (1% of ωB97M-V's).", "of_which_eV": {"zero-point": -0.18, "spin–orbit": 0.0}}]}], "notes": ["In ωB97M-V the lowest dissociative ionisation here is e⁻ + MoCpH(CO)2 → MoCpH(CO)⁺ + CO + 2 e⁻, at 8.57 eV. It's the lowest in the other methods too.", "In ωB97M-V the lowest dissociative attachment here is e⁻ + MoCpH(CO)2 → MoCpH(CO)⁻ + CO, at 0.64 eV. It's the lowest in the other methods too."]}, "structures": [{"species": "MoCpH(CO)2", "spin": "singlet", "spins_relaxed": ["singlet", "triplet"], "electronic_energies_of_other_low_spins_over_this_one_eV": {"triplet": {"ωB97M-V": 0.12, "PBE0-D3(BJ)": 0.19, "r²SCAN-D4": 0.19, "B2GP-PLYP-D3(BJ)": 0.32}}, "in_ωB97X-D3(BJ)": {"parts": [{"part": "Mo", "count": 1, "Hirshfeld_charge_e": 0.36}, {"part": "Cp", "count": 1, "distances_Å": {"Mo–C": [2.244, 2.245, 2.339, 2.34, 2.364]}, "Hirshfeld_charge_e": -0.04}, {"part": "H", "count": 1, "distances_Å": {"Mo–H": 1.671}, "Hirshfeld_charge_e": -0.07}, {"part": "CO", "count": 2, "distances_Å": {"Mo–C": 1.981}, "Hirshfeld_charge_e": -0.13}], "angles_degrees": {"C–Mo–C": [102], "C–Mo–Cp": [126], "C–Mo–H": [69], "Cp–Mo–H": [106]}, "zero_point_energy_eV": 2.986, "atoms_Å": "Mo 0.000 0.000 0.000; C -2.052 0.460 0.785; C -1.499 1.657 0.208; C -0.396 2.067 1.019; C -0.266 1.117 2.066; C -1.288 0.138 1.949; H -2.938 -0.067 0.435; H -1.894 2.192 -0.653; H 0.221 2.953 0.873; H 0.515 1.123 2.829; H -1.464 -0.694 2.629; H -0.913 -0.250 -1.377; C -0.218 -1.934 -0.370; O -0.463 -3.038 -0.581; C 0.955 0.635 -1.615; O 1.414 1.073 -2.575"}}, {"species": "MoCpH(CO)2⁺", "spin": "doublet", "⟨S²⟩_in_ωB97M-V": 0.76, "spins_relaxed": ["doublet", "quartet"], "electronic_energies_of_other_low_spins_over_this_one_eV": {"quartet": {"ωB97M-V": 0.29, "PBE0-D3(BJ)": 0.41, "r²SCAN-D4": 0.42, "B2GP-PLYP-D3(BJ)": 0.52}}, "starts_relaxed": {"by the learned potential": 52, "by DFT": 6}, "in_ωB97X-D3(BJ)": {"parts": [{"part": "Mo", "count": 1, "Hirshfeld_charge_e": 0.55, "Hirshfeld_spin": 0.83}, {"part": "Cp", "count": 1, "distances_Å": {"Mo–C": [2.262, 2.305, 2.305, 2.318, 2.318]}, "Hirshfeld_charge_e": 0.31, "Hirshfeld_spin": 0.06}, {"part": "H", "count": 1, "distances_Å": {"Mo–H": 1.658}, "Hirshfeld_charge_e": -0.02, "Hirshfeld_spin": 0.01}, {"part": "CO", "count": 2, "distances_Å": {"Mo–C": 2.064}, "Hirshfeld_charge_e": 0.08, "Hirshfeld_spin": 0.05}], "angles_degrees": {"C–Mo–C": [93], "C–Mo–Cp": [130], "C–Mo–H": [71], "Cp–Mo–H": [97]}, "zero_point_energy_eV": 2.986, "atoms_Å": "Mo 0.000 0.000 0.000; C -2.098 0.592 0.602; C -1.392 1.809 0.319; C -0.341 1.918 1.257; C -0.406 0.788 2.142; C -1.497 -0.021 1.753; H -3.006 0.253 0.104; H -1.633 2.522 -0.470; H 0.389 2.728 1.305; H 0.267 0.592 2.980; H -1.831 -0.936 2.241; H -1.204 -0.658 -0.932; C 0.311 -2.035 -0.146; O 0.407 -3.160 -0.213; C 0.448 0.323 -1.989; O 0.621 0.522 -3.088"}}, {"species": "MoCpH(CO)2⁻", "spin": "doublet", "⟨S²⟩_in_ωB97M-V": 0.76, "spins_relaxed": ["doublet", "quartet"], "starts_relaxed": {"by the learned potential": 34, "by DFT": 4}, "in_ωB97X-D3(BJ)": {"parts": [{"part": "Mo", "count": 1, "Hirshfeld_charge_e": 0.23, "Hirshfeld_spin": 0.7}, {"part": "Cp", "count": 1, "distances_Å": {"Mo–C": [2.381, 2.388, 2.395, 2.401, 2.403]}, "Hirshfeld_charge_e": -0.37, "Hirshfeld_spin": 0.1}, {"part": "H", "count": 1, "distances_Å": {"Mo–H": 1.749}, "Hirshfeld_charge_e": -0.2, "Hirshfeld_spin": 0.02}, {"part": "CO", "count": 1, "distances_Å": {"Mo–C": 1.925}, "Hirshfeld_charge_e": -0.34, "Hirshfeld_spin": 0.07}, {"part": "CO", "count": 1, "distances_Å": {"Mo–C": 1.932}, "Hirshfeld_charge_e": -0.33, "Hirshfeld_spin": 0.12}], "angles_degrees": {"C–Mo–C": [78], "C–Mo–Cp": [130, 131], "C–Mo–H": [90, 95], "Cp–Mo–H": [120]}, "zero_point_energy_eV": 2.885, "atoms_Å": "Mo 0.000 0.000 0.000; C 1.772 0.043 1.591; C 0.827 -0.923 2.042; C -0.387 -0.237 2.352; C -0.185 1.145 2.103; C 1.152 1.325 1.641; H 2.793 -0.161 1.272; H 0.997 -1.996 2.130; H -1.307 -0.695 2.713; H -0.928 1.932 2.234; H 1.612 2.274 1.363; H 1.144 -0.412 -1.257; C -1.259 -1.262 -0.728; O -2.062 -1.999 -1.167; C -1.091 1.114 -1.142; O -1.796 1.763 -1.820"}}], "notes_on_the_results": {"doubts": ["ωB97M-V lies 0.36 eV outside the other functionals' range for e⁻ + MoCpH(CO)2 → MoCpH(CO)⁺ + CO + 2 e⁻, so the main value is unsure. In smaller compounds of transition metals where it did so, CCSD(T) usually lay towards the others.", "The triplet of MoCpH(CO)2 lies too close to its singlet to be sure of its spin.", "The quintet of MoH(CO)2⁺ lies too close to its triplet to be sure of its spin.", "The methods disagree on the spin of MoH(CO)2⁻: the singlet is lower in B2GP-PLYP-D3(BJ), by up to 0.16 eV. The relaxed MoH(CO)2⁻ is taken as the triplet in every method.", "The singlet of MoCp(CO)2⁺ lies too close to its triplet to be sure of its spin.", "The quartet of MoCpH(CO)⁻ lies too close to its doublet to be sure of its spin."]}, "run_times": ["ωB97X-D3(BJ) relaxations of a neutral species, with its vibrations, and its single points in four functionals and with spin–orbit coupling, and its ions at that structure, its Hartree–Fock orbitals and its dipole in small fields, in PySCF, 3 runs (14 to 16 atoms): 2,263 to 2,790 s each on 8 vCPUs (AMD EPYC).", "search over the ions' shapes, conformers and spins, with the learned potential OrbMol-v2, 5 runs (6 to 16 atoms): 28 to 170 s each on 4 vCPUs (AMD EPYC, Intel Xeon).", "ωB97X-D3(BJ) relaxations of a cation, with its vibrations, and its single points in four functionals and with spin–orbit coupling, in PySCF, 3 runs (14 to 16 atoms): 1,577 to 2,966 s each on 8 vCPUs (AMD EPYC, Intel Xeon).", "ωB97X-D3(BJ) relaxations of an anion, with its vibrations, and its single points in four functionals and with spin–orbit coupling, in PySCF, 3 runs (14 to 16 atoms): 1,889 to 4,033 s each on 8 vCPUs (AMD EPYC, Intel Xeon).", "search over shapes, conformers and spins, with the learned potential OrbMol-v2, 2 runs (6 to 14 atoms): 27 to 134 s each on 4 vCPUs (AMD EPYC, Intel Xeon).", "ωB97X-D3(BJ) relaxations of a neutral species, with its vibrations, and its single points in four functionals and with spin–orbit coupling, and its ions at that structure, its Hartree–Fock orbitals and its dipole in small fields, in PySCF, 4 runs (1 to 10 atoms): 6 to 1,464 s each on 4 vCPUs (AMD EPYC, Intel Xeon).", "ωB97X-D3(BJ) relaxations of a cation, with its vibrations, and its single points in four functionals and with spin–orbit coupling, in PySCF, 4 runs (1 to 10 atoms): 4 to 1,114 s each on 4 vCPUs (AMD EPYC, Intel Xeon).", "ωB97X-D3(BJ) relaxations of an anion, with its vibrations, and its single points in four functionals and with spin–orbit coupling, in PySCF, 3 runs (1 to 10 atoms): 4 to 1,681 s each on 4 vCPUs (AMD EPYC).", "ωB97X-D3(BJ) relaxations of an anion, in PySCF (2 atoms): 14 s on 4 vCPUs (AMD EPYC)."]}